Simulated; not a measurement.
{"formula": "Rb3Ca2PaSe6", "space_group": "C2/m", "property": "relaxed structure and formation energy", "method": {"name": "r²SCAN+rVV10", "program": "dft", "known_error": "On compounds of Pa to Cm in our tests, with or without rVV10, it missed over 50 measured formation enthalpies by 0.07 to 0.08 eV per atom and 147 volumes by 2.2% on average. Its competing phases and elements may have used any of our builds. Put on one zero, their energies agreed within 0.13 meV per atom in nine of ten, but about one magnetic run in fifty ended in another state."}, "notes": ["A learned potential took the relaxation's first steps, and DFT finished it. No distortion of lower symmetry was looked for, except any that an order of spins or orbitals brings, so the crystal may be unstable against one.", "The values with spin–orbit coupling rest on a further run, with no atom moved. All the others leave it out. With Pa to Cm we haven't tested the coupling's effect on the formation energy against measurement, and it can differ much between functionals and between programs.", "The hull is built from a list of measured and predicted phases of these elements, in the same method. Most of those were relaxed by a learned potential and then loosely by DFT, which in a few left the potential's cell as it was.", "In our tests the cohesive energies of Th to Cm missed by up to 1 eV per atom.", "A label such as Rb1 counts that element's sites, in the structure's order.", "The formation energy is relative to bcc Rb, fcc Ca, tetragonal Pa and trigonal Se.", "Our list of phases has no other structure of this formula, so none was compared.", "Few compounds of Pa have been made, so a missing competing phase is likelier than usual.", "Protactinium has no stable isotope, so this crystal is radioactive.", "The gap in r²SCAN+rVV10 is typically 20 to 30% too narrow, by our tests.", "With spin–orbit coupling a gap in r²SCAN+rVV10 is usually too narrow, so it needn't be nearer the real one than the gap without."], "values": {"formation_energy_eV_per_atom": -1.864, "energy_above_hull_meV_per_atom": 0, "cohesive_energy_eV_per_atom": 4.36, "band_gap_eV": 2.06, "gap_is_direct": true, "least_direct_gap_eV": 2.06, "density_g_per_cm3": 4.66, "volume_Å3_per_atom": 30.92, "magnetic_order": "none", "formation_energy_with_spin_orbit_eV_per_atom": -1.87, "band_gap_with_spin_orbit_eV": 1.92, "least_direct_gap_with_spin_orbit_eV": 1.92, "dimensions_of_bonding": 3, "is_polar": false, "nearest_neighbours_Å": {"Pa–Se": 2.8, "Ca–Se": 2.97, "Rb–Se": 3.38}, "neighbours": {"Rb1": "6 Se (4 at 3.38 and 2 at 3.51 Å) [RbSe₆ octahedron, angles 73 to 107°]", "Rb2": "6 Se (2 at 3.38, 2 at 3.41 and 2 at 3.47 Å) [RbSe₆ octahedron, angles 73 to 105°]", "Ca": "6 Se (2 at 2.97 and 4 at 2.98 Å) [CaSe₆ octahedron, angles 81 to 95°]", "Pa": "6 Se at 2.80 Å [PaSe₆ octahedron]", "Se1": "1 Pa at 2.80 Å, 2 Ca at 2.98 Å and 3 Rb (2 at 3.41 and 1 at 3.51 Å)", "Se2": "1 Pa at 2.80 Å, 2 Ca at 2.97 and 2.98 Å and 3 Rb (2 at 3.38 and 1 at 3.47 Å)"}, "lowest_mixture_of_other_formulas": [{"formula": "Rb3PaSe4", "space_group": "P2/c", "share_of_atoms": 0.667, "formation_energy_eV_per_atom": -1.59, "structure_is_by_analogy": true}, {"formula": "CaSe", "space_group": "Fm-3m", "share_of_atoms": 0.333, "formation_energy_eV_per_atom": -2.337, "structure_is_from": "the Materials Project"}], "energy_above_that_mixture_meV_per_atom": -25}, "structure": {"cell": {"a": 7.386, "b": 12.78, "c": 8.236, "beta": 107.31}, "sites": [["Rb", "2a", 0, 0, 0], ["Rb", "4g", 0, 0.3268, 0], ["Ca", "4h", 0, 0.166, 0.5], ["Pa", "2d", 0, 0.5, 0.5], ["Se", "4i", 0.2529, 0, 0.7002], ["Se", "8j", 0.2233, 0.3425, 0.6975]], "relaxed_in": "r²SCAN+rVV10", "before_relaxation": {"source": "a calculated one from the Alexandria database", "space_group": "C2/m", "cell": {"a": 7.491, "b": 12.968, "c": 8.332, "beta": 107.42}, "sites": [["Rb", "2a", 0, 0, 0], ["Rb", "4g", 0, 0.3279, 0], ["Ca", "4h", 0, 0.1661, 0.5], ["Pa", "2d", 0, 0.5, 0.5], ["Se", "4i", 0.2533, 0, 0.6969], ["Se", "8j", 0.2219, 0.3432, 0.6953]]}}, "notes_on_the_results": {"notes": ["Through its 6 Se, Ca shares edges with 3 Ca and 3 Pa. Through its 6 Se, Pa shares edges with 6 Ca. That count leaves out Rb.", "The relaxed crystal is itself among the listed phases, one from Alexandria.", "No moments survive from a start with parallel spins.", "The band gap is direct, at the zone-boundary point k = (0, 1, 0.5). Here k is in the reciprocal axes of the conventional cell."]}, "run_times": {"relaxation_and_ground_state": ["The learned potential PET-MAD, first guess at the structure, which DFT may not use (12 atoms): 10 s on 4 vCPUs (AMD EPYC).", "r²SCAN+rVV10 single point, 2 runs (12 atoms, 3×3×3 k-mesh): 8 s and 15 s (spin-polarised) on 4 vCPUs (AMD EPYC).", "r²SCAN+rVV10 single point (12 atoms, 5×5×5 k-mesh): 12 s on 16 vCPUs (AMD EPYC).", "r²SCAN+rVV10 relaxation (12 atoms, 3×3×3 k-mesh, 5 steps): 11 s on 16 vCPUs (Intel Xeon).", "r²SCAN+rVV10 single point with band energies, 2 runs (12 atoms, 3×3×3 k-mesh): 10 s (bands at 78 k-points) and 10 s (bands at 46 k-points) on 16 vCPUs (AMD EPYC).", "r²SCAN+rVV10+SOC single point with band energies, 2 runs (12 atoms, 3×3×3 k-mesh): 13 s (with a search for the band edges over many further k-points) and 14 s (bands at 11 k-points) on 16 vCPUs (AMD EPYC).", "Together these used 21 vCPU-minutes."]}}